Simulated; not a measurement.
{"formula": "Ba2SiO4", "space_group": "Pnma", "property": "point defect", "of": {"defect": "N on O's site", "site": ["O", "4c", 0.4885, 0.25, 0.584]}, "method": {"name": "r²SCAN supercell at one k-point, searched from several starting structures in PBEsol, relaxed in VASP, given its energies by single points in our DFT code, corrected for its size, and set against HSE06's band edges, with VASP's changes of energy in a larger supercell of 112 atoms", "program": "VASP 6.6.1 for the supercells' structures, with our DFT code for their energies, our DFT code for the band edges and the permittivity, and pydefect 0.10.1 for the correction", "known_error": "Twenty-four acceptors' levels were 0.26 eV from measured ones on average, and mostly too deep; formation energies were 0.5 eV off for Schottky and Frenkel pairs, nearly all in halides, and a like calculation of neutral oxygen vacancies was 0.8 eV off; those tests had no larger supercell, with which 21 acceptors' error fell from 0.22 to 0.16 eV. All those tests but the oxygen vacancies' had VASP's energies for the supercells, and not our DFT code's. The cells weren't relaxed again in our DFT code, which would usually change the energies only slightly. A capture's relaxation and emission peak are more sensitive to that."}, "notes": ["The remaining notes are on the crystal's structure and ground state.", "The gap in r²SCAN is typically 20 to 30% too narrow, by our tests."], "caution": "Some of these results are doubtful; see the notes after them.", "structure": {"cell": {"a": 7.521, "b": 5.802, "c": 10.257}, "sites": [["Ba", "4c", 0.0086, 0.25, 0.1943], ["Ba", "4c", 0.3389, 0.25, 0.9155], ["Si", "4c", 0.272, 0.25, 0.5794], ["O", "4c", 0.1941, 0.25, 0.4291], ["O", "4c", 0.4885, 0.25, 0.584], ["O", "8d", 0.1929, 0.0189, 0.6498]], "relaxed_in": "r²SCAN", "starting_structure": "a calculated one from the Materials Project"}, "values": {"host_band_gap_eV": 6.42, "stable_charges": [2, 1, 0, -1], "transition_levels": [{"charges": "+2/+1", "above_valence_band_eV": 1.57, "below_conduction_band_eV": 4.85}, {"charges": "+1/0", "above_valence_band_eV": 1.77, "below_conduction_band_eV": 4.65}, {"charges": "0/-1", "above_valence_band_eV": 2.72, "below_conduction_band_eV": 3.7}], "formation_energy_with_fermi_level_at_valence_band_top_eV": {"+3": -1.49, "+2": -1.53, "+1": 0.04, "0": 1.81, "-1": 4.53}, "formation_energy_with_fermi_level_in_mid_gap_eV": 1.32, "growth_for_these_energies": {"favours_the_defect": "most", "chemical_potentials_from_elements_at_0_K_eV": {"N": -1.03, "O": -4.62}, "in_equilibrium_with": ["N₂ gas at 1000 K and 1 bar", "solid Ba₃SiO₅ from the Materials Project", "solid BaSiN₂ from the Materials Project"]}, "unpaired_electrons": {"+2": 1, "+1": 0, "0": 1, "-1": 0}, "capture_of_a_carrier": {"charge_before": 0, "captures": "electron", "zero_phonon_line_eV": 3.7, "relaxation_energy_eV": null, "mean_phonon_energy_meV": null, "huang_rhys_factor": null, "classical_barrier_to_nonradiative_capture_eV": null, "emission_peak_if_radiative_eV": null, "emission_width_at_300_K_eV": null}}, "ground_state": {"method": "r²SCAN", "program": "our DFT code", "energy_above_hull_meV_per_atom": 0, "magnetic_order": "none"}, "notes_on_the_results": {"notes": ["Charges from +3 to −1 were calculated, in a supercell of 56 atoms whose images lie 9.5 Å apart. There, at one mean-value k-point, away from Γ, VASP relaxed 70 defect structures with PBEsol, and then, with r²SCAN, the best at each charge that the defect held. A relaxation stops, often at its first step in the second functional, once it is predicted to gain under 4 meV more in the first or 8 meV in the second, and that gain is counted. One that runs out of steps may have up to 50 meV left. The size correction (after Kumagai and Oba) uses a static permittivity of 12.5 to 18.2 by axis. Each of three sites of O had its own search through the charges. The numbers here are for the site O2, on which the defect costs least in r²SCAN, to within 0.05 eV, at a charge of 0.", "Aligned by the mean electrostatic potential, HSE06's valence-band top lies 0.78 eV below r²SCAN's, and its conduction-band bottom 0.29 eV above r²SCAN's, whose gap is 5.35 eV with the supercell's settings. Unless it is said below, a deep level stays put while those edges move, so its depth changes by that edge's shift.", "The formation energies and levels are from single points in our DFT code with r²SCAN, at the same k-point, on the structures that VASP relaxed: the perfect cell's and the defect's at charges of +3, +2, +1, 0 and −1. The elements' energies are our DFT code's too, as the chemical potentials are. The structures, the spins, the orbitals that decide which states count, the changes in the larger supercell and the relaxation that follows a capture are VASP's. So are r²SCAN's own gap and band edges above, and the energy by which the perfect crystal traps a carrier, which therefore compares only roughly with the energies here. Any other structure's energy is VASP's, plus the two codes' difference at the nearest of those charges.", "With r²SCAN, VASP also relaxed the states that are stable or nearly so in a larger supercell, of 112 atoms whose images lie 12.7 Å apart, and corrected them likewise. That changed their energies by −0.16 eV at +3, −0.11 eV at +2, −0.07 eV at +1, −0.01 eV at 0 and 0.00 eV at −1. The results include those changes, while the structures, the relaxation that follows a capture and any other state's energy are the first cell's. Counting from the valence-band top, the first cell alone gave (+2/+1) at 1.53 eV; (+1/0) at 1.71 eV; (0/−1) at 2.72 eV.", "At a charge of −1, it has 1 Si at 1.67 Å, where O had 1 Si at 1.63 Å. At a charge of 0, with one unpaired electron and 79% of the atoms' spin on one N, it has 1 Si at 1.72 Å, where O had 1 Si at 1.63 Å. At a charge of +1, it has 1 O at 1.58 Å and 1 Si at 1.78 Å, where O had 1 Si at 1.63 Å, and lies 0.9 Å off the site, and 2 O atoms have moved 0.8 to 1.0 Å off their sites. At a charge of +2, with one unpaired electron and 66% of the atoms' spin on one N, it has 1 O at 1.41 Å, where O had 1 Si at 1.63 Å (of which 1 Si is now 1.86 Å away), and lies 0.9 Å off the site, and 2 O atoms have moved 0.9 to 1.1 Å off their sites.", "At a charge of 0 the defect can capture an electron from the conduction-band bottom, which frees 3.70 eV. The energy that the atoms then give to phonons is too sensitive to the small forces that were left on the initial structure, so it isn't given, and nor is what follows from it. Any error in HSE06's gap passes into these energies. The electron is taken from its band's edge, though by this method it first traps itself in this crystal, by perhaps 0.21 eV, which would lower the zero-phonon line by as much.", "The levels on the other sites are only for information, and are from r²SCAN's energies in the first supercell, counted from HSE06's valence-band top. On O1 it costs 0.05 eV less in mid-gap, and has (+2/+1) at 0.57 eV; (+1/0) at 1.55 eV; (0/−1) at 2.57 eV. On O3 it costs 0.04 eV more in mid-gap, and has (+3/0) at 1.18 eV; (0/−1) at 2.68 eV.", "N₂ and O₂ are taken as no richer than at 1000 K and 1 bar, and all else is at 0 K. With the Fermi level less than 0.76 eV above the valence-band top, or less than 1.89 eV below the conduction-band bottom, its energy is below zero, so it would form until it had pushed the Fermi level back.", "The charge +1 is stable by only 0.10 eV, which is within this method's error, so it may not be stable at all. Only the nearest neighbours are listed, so longer bonds may be left out. An element's sites are numbered in the order in which the structure lists them. HSE06 often makes so wide a gap too narrow, by a few tenths of an eV or, in the widest, by over 2 eV, so levels may lie further from one edge or both than is given, and one just inside the true gap may be missed. The edges' error also passes into the formation energies of charged states, and of those with a shallow or localised carrier."]}, "run_times": {"this_property": ["Our DFT code, r²SCAN single point, 7 runs: from 18 s (56 atoms, 1 k-point) to 51 s (56 atoms, 1 k-point, spin-polarised, charged cell) on 4 vCPUs, summing to 3.6 min.", "Our DFT code, HSE06 single point with band energies (28 atoms, 18 k-points, bands at 7 k-points): 2.0 min on 16 vCPUs (AMD EPYC 9R45).", "Our DFT code, r²SCAN single point with band energies (28 atoms, 54 k-points, bands at 4 k-points): 20 s on 4 vCPUs (Intel Xeon 6975P-C).", "Our DFT code, r²SCAN DFPT Γ-point phonons, permittivity and Born charges with their ground state (28 atoms, 24 k-points, further k-points of its own for the field's response): 4.1 min on 4 vCPUs (Intel Xeon 6975P-C).", "pydefect, finite-size charge corrections, 79 runs: 2 to 4 s each on 4 vCPUs, summing to 3.4 min.", "Its runs, timed or not, include those on the perfect crystal, and any on an element, but not those behind its hull of competing phases."]}}